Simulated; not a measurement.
{"formula": "Y2Rh2In", "space_group": "Immm", "property": "relaxed structure and formation energy", "method": {"name": "r²SCAN", "program": "dft", "known_error": "On alloys and other crystals with few anions or none in our tests, it missed measured formation enthalpies by 0.05 eV per atom and volumes by 1.5% on average. Its competing phases and elements may have used any of our builds. Put on one zero, their energies agreed within 0.13 meV per atom in nine of ten, but about one magnetic run in fifty ended in another state."}, "notes": ["A learned potential took the relaxation's first steps, and DFT finished it. No distortion of lower symmetry was looked for, except any that an order of spins or orbitals brings, so the crystal may be unstable against one.", "The hull is built from a list of measured and predicted phases of these elements, in the same method. Most of those were relaxed by a learned potential and then loosely by DFT, which in a few left the potential's cell as it was.", "In our tests the cohesive energies of 22 transition metals missed by 0.4 eV per atom on average, and a compound carries its elements' errors in proportion.", "The states at the Fermi level are averaged over about 0.1 eV.", "The formation energy is relative to hcp Y (ferromagnetic in r²SCAN, unlike the real metal; the moments lower that metal by about 40 meV per Y atom), fcc Rh and tetragonal In."], "caution": "Some of these results are doubtful; see the notes after them.", "values": {"formation_energy_eV_per_atom": -0.844, "energy_above_hull_meV_per_atom": 9, "cohesive_energy_eV_per_atom": 5.15, "band_gap_eV": 0.0, "states_at_fermi_level_per_eV_per_atom": 0.56, "unenhanced_sommerfeld_coefficient_mJ_per_K2_per_mol_of_atoms": 1.33, "density_g_per_cm3": 7.79, "volume_Å3_per_atom": 21.26, "magnetic_order": "none", "dimensions_of_bonding": 3, "is_polar": false, "nearest_neighbours_Å": {"Rh–Rh": 2.66, "Rh–In": 2.73, "Y–Rh": 2.91}, "neighbours": {"Y": "6 Rh (2 at 2.91 and 4 at 3.07 Å), 4 In (2 at 3.27 and 2 at 3.39 Å) and 1 Y at 3.36 Å", "Rh": "1 Rh at 2.66 Å, 2 In at 2.73 Å and 6 Y (2 at 2.91 and 4 at 3.07 Å)", "In": "4 Rh at 2.73 Å and 8 Y (4 at 3.27 and 4 at 3.39 Å)"}, "lowest_mixture_of_other_formulas": [{"formula": "YRhIn", "space_group": "Pnma", "share_of_atoms": 0.6, "formation_energy_eV_per_atom": -0.839, "structure_is_by_analogy": true}, {"formula": "YRh", "space_group": "Pm-3m", "share_of_atoms": 0.4, "formation_energy_eV_per_atom": -0.874, "structure_is_from": "the Materials Project"}], "energy_above_that_mixture_meV_per_atom": 9}, "structure": {"cell": {"a": 4.394, "b": 5.887, "c": 8.218}, "sites": [["Y", "4i", 0, 0, 0.2953], ["Rh", "4g", 0, 0.2739, 0], ["In", "2b", 0, 0.5, 0.5]], "relaxed_in": "r²SCAN", "before_relaxation": {"source": "a calculated one from the Alexandria database", "space_group": "Immm", "cell": {"a": 4.418, "b": 5.928, "c": 8.26}, "sites": [["Y", "4i", 0, 0, 0.2962], ["Rh", "4g", 0, 0.2733, 0], ["In", "2b", 0, 0.5, 0.5]]}}, "notes_on_the_results": {"notes": ["Learned potentials relaxed some other structures of this formula and put them higher, and DFT didn't calculate them, so one may still be lower. The nearest is in space group P4/mbm, and is estimated to lie about 35 meV per atom higher.", "The relaxed crystal is itself among the listed phases, one from Alexandria.", "No lower state came from starting with parallel or opposed spins."]}, "run_times": {"relaxation_and_ground_state": ["The learned potential PET-MAD, first guess at the structure, which DFT may not use (5 atoms): 12 s on 4 vCPUs (Intel Xeon).", "r²SCAN single point, 9 runs: from 4 s (5 atoms, 288 k-points, light settings) to 12 s (10 atoms, 144 k-points, spin-polarised, light settings) on 4 vCPUs (AMD EPYC), summing to 72 s.", "r²SCAN single point, 2 runs (10 atoms, 144 k-points, spin-polarised, light settings): 8 to 10 s each on 16 vCPUs (AMD EPYC).", "r²SCAN relaxation (5 atoms, 432 k-points, 6 steps): 9 s on 4 vCPUs (AMD EPYC).", "r²SCAN single point with band energies (5 atoms, 576 k-points, bands at 348 k-points): 5 s on 16 vCPUs (AMD EPYC).", "Together these used 12 vCPU-minutes."]}}